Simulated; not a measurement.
{"formula": "Sr7Hf(BO3)6", "space_group": "R-3", "property": "Seebeck coefficient against doping and temperature", "of": {"carriers": "holes"}, "method": {"name": "Boltzmann equation at a constant relaxation time, on HSE06's bands with spin–orbit coupling, as our own script fitted them to its levels and r²SCAN's", "program": "The DFT code and BoltzTraP2 26.3.1", "known_error": "In our only tests with gaps over 1 eV in r²SCAN, on three oxides and TiCoSb, whose gaps reach 2.2 eV, it fell short of all 14 measured coefficients, typically by a third."}, "notes": ["BoltzTraP2 interpolated the bands from 86 k-points that symmetry leaves distinct, and misses further points near the edges by about 2 meV.", "Each mass is that of one parabolic band with as many holes and the same conductivity or Seebeck coefficient.", "The values without an axis are for grains of all orientations side by side.", "While one sign of carrier conducts, the coefficient depends on how the relaxation time changes with energy, and not on its length. The second set of values has scattering in proportion to the density of states, which in doped crystals missed measurements by more, nearly always falling short, and sometimes had the wrong sign.", "Doping only moves the Fermi level in the static crystal's bands, which is crude at 10²¹ per cm³. Phonon drag and polarons are left out, and whether the crystal can be so doped or so heated isn't calculated.", "The remaining notes are on the crystal's structure and ground state.", "The gap in r²SCAN is typically 20 to 30% too narrow, by our tests."], "caution": "Some of these results are doubtful; see the notes after them.", "values": {"net_doping_per_cm3": [1e+18, 1e+19, 1e+20, 1e+21], "seebeck_coefficient_microvolt_per_K": {"300 K": [764, 565, 366, 162], "600 K": [811, 612, 414, 215], "900 K": [845, 647, 448, 250]}, "seebeck_coefficient_with_scattering_by_density_of_states_microvolt_per_K": {"300 K": [772, 573, 374, 170], "600 K": [808, 609, 410, 210], "900 K": [847, 649, 450, 253]}, "seebeck_coefficient_by_axis_microvolt_per_K": {"a": {"300 K": [768, 570, 371, 168], "600 K": [821, 623, 424, 226], "900 K": [856, 658, 460, 262]}, "c": {"300 K": [760, 561, 362, 157], "600 K": [801, 602, 404, 203], "900 K": [833, 635, 436, 238]}}, "conductivity_over_relaxation_time_1e18_per_ohm_m_s": {"300 K": [0.0031, 0.031, 0.31, 2.8], "600 K": [0.002, 0.02, 0.2, 1.8], "900 K": [0.0014, 0.014, 0.14, 1.3]}, "conductivity_over_relaxation_time_by_axis_1e18_per_ohm_m_s": {"a": {"300 K": [0.0022, 0.022, 0.21, 2.0], "600 K": [0.0014, 0.014, 0.14, 1.3], "900 K": [0.0011, 0.011, 0.11, 1.0]}, "c": {"300 K": [0.0051, 0.051, 0.5, 4.6], "600 K": [0.003, 0.03, 0.3, 2.7], "900 K": [0.0021, 0.021, 0.2, 1.9]}}, "fermi_level_below_the_valence_band_top_eV": {"300 K": [-0.19, -0.13, -0.07, 0.0], "600 K": [-0.42, -0.3, -0.18, -0.05], "900 K": [-0.66, -0.48, -0.3, -0.12]}, "conductivity_mass_in_electron_masses": {"300 K": [9.0, 9.0, 9.1, 9.9], "600 K": [14, 14, 14, 16], "900 K": [20, 20, 20, 21]}, "seebeck_mass_in_electron_masses": {"300 K": [8.1, 8.1, 8.0, 6.8], "600 K": [5.8, 5.8, 5.8, 5.4], "900 K": [5.1, 5.1, 5.1, 4.9]}, "highest_power_factor_over_relaxation_time_1e10_W_per_m_K2_s": {"300 K": 7.8, "600 K": 8.3, "900 K": 8.3}, "doping_at_that_power_factor_per_cm3": {"300 K": 7e+20, "600 K": 1e+21, "900 K": 1e+21}, "seebeck_coefficient_at_that_power_factor_microvolt_per_K": {"300 K": 194, "600 K": 215, "900 K": 250}, "gap_of_these_bands_eV": 6.12}, "structure": {"cell": {"a": 12.497, "c": 9.413}, "sites": [["Sr", "3a", 0, 0, 0], ["Sr", "18f", 0.0406, 0.4628, 0.316], ["Hf", "3b", 0, 0, 0.5], ["B", "18f", 0.0553, 0.1988, 0.2429], ["O", "18f", 0.0067, 0.7428, 0.7992], ["O", "18f", 0.0399, 0.1561, 0.3844], ["O", "18f", 0.0475, 0.8669, 0.1581]], "relaxed_in": "r²SCAN", "starting_structure": "a calculated one from the Materials Cloud three-dimensional crystals database, as copied in the data set Massive Atomic Diversity"}, "ground_state": {"method": "r²SCAN", "program": "dft", "energy_above_hull_meV_per_atom": 0, "magnetic_order": "none"}, "notes_on_the_results": {"notes": ["The holes are so heavy that they may hop rather than move in bands, which the calculation assumes.", "The bands are r²SCAN's, corrected by a fit to HSE06's own levels at 36 k-points. Near the edges the fit misses a point that is left out of it by about 2 meV, on average.", "The bands have a gap of 6.12 eV, against a gap of 5.00 eV in r²SCAN with spin–orbit coupling.", "Within 0.3 eV of their top, the valence bands have maxima at the zone-boundary point k = (0, 1, 0.5) (one valley), at the zone-boundary point k = (0, 1, 0.5) (one valley, 0.03 eV lower), at Γ (one valley, 0.12 eV lower), at a point near k = (0.02, 0, 0.42) (2 valleys, 0.13 eV lower) and further off at other points. Here k is in the reciprocal axes of the conventional cell. Valleys with a barrier of under 15 meV between them count as one.", "The highest power factor is sought among the dopings of 10¹⁷ to 10²¹ per cm³ that give the coefficient the carriers' own sign, and leave the Fermi level within 0.5 eV of the gap. At 600 and 900 K it is still rising at one of those limits."]}, "run_times": {"this_property": ["r²SCAN+SOC single point with band energies, 7 runs (32 atoms, 3×3×3 k-mesh): from 21 s (bands at 6 k-points) to 98 s (bands at 39 k-points) on 16 vCPUs (Intel Xeon), summing to 5.9 min.", "Gaussian-process model of a hybrid's correction to the bands, 3 runs: 1 to 2 s each on 4 vCPUs (AMD EPYC), summing to 4 s.", "HSE06+SOC single point with band energies, 5 runs (32 atoms, 3×3×3 k-mesh, bands at 6 k-points, light settings): 7.8 to 9.2 min each on 16 vCPUs (Intel Xeon), summing to 43 min.", "BoltzTraP2, band interpolation and Boltzmann transport (32 atoms, 21 bands, 86 irreducible k-points): 4 s on 4 vCPUs (AMD EPYC).", "BoltzTraP2, band interpolation and search for valleys (32 atoms, 21 bands, 86 irreducible k-points): 2 s on 4 vCPUs (AMD EPYC).", "Together these used 13 vCPU-hours."]}}